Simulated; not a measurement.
{"formula": "BaRh2As2", "space_group": "C2/c", "property": "Bader charges", "method": {"name": "r²SCAN, with Bader's analysis of the density", "program": "our DFT code", "known_error": "In our tests on over 100 crystals, our DFT code's and VASP's mean charges of an element differed by 0.01 e in the median, and by about 0.3 e at most, in perchlorates, where our DFT code's match a calculation with all the electrons."}, "notes": ["A Bader charge is not an oxidation state: in a salt it's usually smaller, and in an alloy it also counts how the atoms share the space.", "Our own script averages the atoms' charges, and gives any maximum of the density on a bond between two like atoms of a non-metal or metalloid to those atoms.", "Electrons between the atoms, as in an electride, count as an atom's unless the density has a maximum there."], "caution": "The crystal's structure or ground state is in some doubt; see the notes after the results.", "values": {"mean_charges_e": {"Ba": 1.34, "Rh": -0.41, "As": -0.26}, "mean_basin_volumes_Å3": {"Ba": 27.3, "Rh": 20.6, "As": 21.1}}, "structure": {"cell": {"a": 11.104, "b": 6.982, "c": 7.773, "beta": 132.79}, "sites": [["Ba", "4e", 0, 0.1142, 0.25], ["Rh", "8f", 0.1119, 0.394, 0.7126], ["As", "8f", 0.1835, 0.3548, 0.0892]], "relaxed_in": "r²SCAN", "starting_structure": "a calculated one from the Alexandria database"}, "ground_state": {"method": "r²SCAN", "program": "our DFT code", "energy_above_hull_meV_per_atom": 42, "magnetic_order": "none"}, "notes_on_the_results": {"notes": ["The remaining notes are on the crystal's structure and ground state.", "The crystal lies 42 meV per atom above another structure of this formula, one from the Materials Project in space group I4/mmm."]}, "run_times": {"this_property": ["Our DFT code, r²SCAN single point with Bader charges (10 atoms, 432 k-points): 22 s on 16 vCPUs (Intel Xeon)."]}}